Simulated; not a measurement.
{"formula": "Ba3Ca2Si2N6", "space_group": "C2/c", "property": "electric field gradients and quadrupole couplings", "method": {"name": "r²SCAN", "program": "dft", "known_error": "In our tests on 74 crystals, 83 quadrupole couplings of various elements lay typically 10% from the measured ones, and within 25% four times in five, though small ones can be far off."}, "notes": ["The gradients are for atoms at rest. Vzz is the tensor's principal value of largest size. A coupling is the size of eQVzz/h, for the isotope's tabulated quadrupole moment Q (Stone, IAEA, INDC(NDS)-0833, 2021). A site's number counts its element's sites in the structure's order.", "The remaining notes are on the crystal's structure and ground state.", "The gap in r²SCAN is typically 20 to 30% too narrow, by our tests."], "caution": "Some of these results are doubtful; see the notes after them.", "structure": {"cell": {"a": 10.059, "b": 6.834, "c": 13.287, "beta": 101.49}, "sites": [["Ba", "4e", 0, 0.0964, 0.25], ["Ba", "8f", 0.0599, 0.2373, 0.9923], ["Ca", "8f", 0.152, 0.4405, 0.7173], ["Si", "8f", 0.2209, 0.3511, 0.4205], ["N", "8f", 0.0637, 0.4535, 0.3707], ["N", "8f", 0.1671, 0.1037, 0.6614], ["N", "8f", 0.2125, 0.0908, 0.4462]], "relaxed_in": "r²SCAN", "starting_structure": "a calculated one from the Materials Project"}, "values": {"sites": {"Ba1": {"Vzz_1e21_V_per_m2": 6.82, "asymmetry": 0.15, "isotope": "137Ba", "quadrupole_coupling_size_MHz": 38.9, "highest_NQR_line_MHz": 19.5}, "Ba2": {"Vzz_1e21_V_per_m2": -12.5, "asymmetry": 0.96, "isotope": "137Ba", "quadrupole_coupling_size_MHz": 71.2, "highest_NQR_line_MHz": 40.7}, "Ca": {"Vzz_1e21_V_per_m2": 5.3, "asymmetry": 0.45, "isotope": "43Ca", "quadrupole_coupling_size_MHz": 5.23, "highest_NQR_line_MHz": 1.1}, "Si": {"Vzz_1e21_V_per_m2": 2.97, "asymmetry": 0.43}, "N1": {"Vzz_1e21_V_per_m2": -1.49, "asymmetry": 0.23, "Vzz_axis": "at 86° to its shortest bond (to Si)", "isotope": "14N", "quadrupole_coupling_size_MHz": 0.738, "highest_NQR_line_MHz": 0.596}, "N2": {"Vzz_1e21_V_per_m2": 1.62, "asymmetry": 0.65, "Vzz_axis": "at 67° to its shortest bond (to Si)", "isotope": "14N", "quadrupole_coupling_size_MHz": 0.803, "highest_NQR_line_MHz": 0.732}, "N3": {"Vzz_1e21_V_per_m2": -1.54, "asymmetry": 0.93, "Vzz_axis": "at 62° to its shortest bond (to Si)", "isotope": "14N", "quadrupole_coupling_size_MHz": 0.759, "highest_NQR_line_MHz": 0.746}}}, "ground_state": {"method": "r²SCAN", "program": "dft", "energy_above_hull_meV_per_atom": 0, "magnetic_order": "none"}, "notes_on_the_results": {"notes": ["By Löwdin's projections, N1's p orbital along the axis of Vzz holds 1.50 electrons, and the two across it 1.44 each on average; N2's p orbital along the axis of Vzz holds 1.45 electrons, and the two across it 1.47 each on average; N3's p orbital along the axis of Vzz holds 1.51 electrons, and the two across it 1.46 each on average. These counts move charge from anions to cations, so they compare only between sites with like neighbours, and to about 0.03 electron. So small an imbalance says little about the gradient.", "Where the asymmetry is near 1, Vzz's sign and axis say little."]}, "run_times": {"this_property": ["r²SCAN single point with electric field gradients (26 atoms, 100 k-points): 13 s on 16 vCPUs (Intel Xeon).", "r²SCAN single point (26 atoms, 100 k-points): 21 s on 16 vCPUs (AMD EPYC).", "Together these used 9.1 vCPU-minutes."]}}